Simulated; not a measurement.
{"formula": "Hf6IrSn", "space_group": "R-3", "property": "relaxed structure and formation energy", "method": {"name": "r²SCAN", "program": "dft", "known_error": "On alloys and other crystals with few anions or none in our tests, it missed measured formation enthalpies by 0.05 eV per atom and volumes by 1.5% on average. Its competing phases and elements may have used any of our builds. Put on one zero, their energies agreed within 0.13 meV per atom in nine of ten, but about one magnetic run in fifty ended in another state."}, "notes": ["A learned potential took the relaxation's first steps, and DFT finished it. No distortion of lower symmetry was looked for, except any that an order of spins or orbitals brings, so the crystal may be unstable against one.", "The values with spin–orbit coupling rest on a further run, with no atom moved. All the others leave it out.", "The hull is built from a list of measured and predicted phases of these elements, in the same method. Most of those were relaxed by a learned potential and then loosely by DFT, which in a few left the potential's cell as it was.", "In our tests the cohesive energies of 22 transition metals missed by 0.4 eV per atom on average, and a compound carries its elements' errors in proportion.", "The states at the Fermi level are averaged over about 0.1 eV.", "The formation energy is relative to hcp Hf, fcc Ir and grey Sn.", "Our list of phases has no other structure of this formula, so none was compared.", "r²SCAN puts grey tin, the reference for Sn, about 0.1 eV per atom too far below white tin, the metal (against the real difference in Mehl et al., arXiv:2010.07168). So a metal's formation energy can be about 0.1 eV too high for each Sn atom, as our fit to measured intermetallics also finds, with a wide scatter. That changes its energy above the hull only where elemental Sn is a competing phase."], "values": {"formation_energy_eV_per_atom": -0.364, "energy_above_hull_meV_per_atom": 93, "cohesive_energy_eV_per_atom": 6.43, "band_gap_eV": 0.0, "states_at_fermi_level_per_eV_per_atom": 0.57, "unenhanced_sommerfeld_coefficient_mJ_per_K2_per_mol_of_atoms": 1.35, "density_g_per_cm3": 13.74, "volume_Å3_per_atom": 20.87, "magnetic_order": "none", "formation_energy_with_spin_orbit_eV_per_atom": -0.369, "band_gap_with_spin_orbit_eV": 0.0, "states_at_fermi_level_with_spin_orbit_per_eV_per_atom": 0.55, "dimensions_of_bonding": 3, "is_polar": false, "nearest_neighbours_Å": {"Hf–Ir": 2.74, "Hf–Sn": 3.11}, "neighbours": {"Hf": "2 Ir at 2.74 and 3.39 Å, 8 Hf at 2.74 to 3.29 Å and 2 Sn at 3.11 and 3.12 Å", "Ir": "12 Hf (6 at 2.74 and 6 at 3.39 Å) [distorted icosahedron]", "Sn": "12 Hf (6 at 3.11 and 6 at 3.12 Å)"}, "lowest_mixture_of_other_formulas": [{"formula": "Hf6IrSn2", "space_group": "P-62m", "share_of_atoms": 0.562, "formation_energy_eV_per_atom": -0.542, "structure_is_from": "Alexandria"}, {"formula": "Hf", "share_of_atoms": 0.25}, {"formula": "Hf2Ir", "space_group": "Pnma", "share_of_atoms": 0.188, "formation_energy_eV_per_atom": -0.812, "structure_is_from": "OQMD"}], "energy_above_that_mixture_meV_per_atom": 93}, "structure": {"cell": {"a": 8.042, "c": 8.944}, "sites": [["Hf", "18f", 0.0162, 0.2427, 0.222], ["Ir", "3a", 0, 0, 0], ["Sn", "3b", 0, 0, 0.5]], "relaxed_in": "r²SCAN", "before_relaxation": {"source": "a calculated one from the Alexandria database", "space_group": "R-3", "cell": {"a": 8.058, "c": 8.978}, "sites": [["Hf", "18f", 0.0156, 0.2432, 0.2233], ["Ir", "3a", 0, 0, 0], ["Sn", "3b", 0, 0, 0.5]]}}, "notes_on_the_results": {"notes": ["No lower state came from starting with parallel spins."]}, "run_times": {"relaxation_and_ground_state": ["The learned potential PET-MAD, first guess at the structure, which DFT may not use (8 atoms): 13 s on 4 vCPUs (AMD EPYC).", "r²SCAN single point, 5 runs (8 atoms): from 8 s (54 k-points, spin-polarised) to 32 s (196 k-points, spin-polarised, light settings) on 4 vCPUs, summing to 85 s.", "r²SCAN relaxation (8 atoms, 250 k-points, 5 steps): 10 s on 16 vCPUs (Intel Xeon).", "r²SCAN single point with band energies (8 atoms, 275 k-points, bands at 222 k-points): 18 s on 16 vCPUs (Intel Xeon).", "r²SCAN single point with density of states (8 atoms, 128 k-points, 1,024-point k-mesh for the density of states): 19 s on 16 vCPUs (Intel Xeon).", "r²SCAN+SOC single point with density of states (8 atoms, 128 k-points, 1,024-point k-mesh for the density of states): 42 s on 16 vCPUs (Intel Xeon).", "Together these used 30 vCPU-minutes."]}}